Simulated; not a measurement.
{"formula": "CoP2", "space_group": "P2_1/c", "property": "point defect", "of": {"defect": "P vacancy", "site": ["P", "4e", 0.3424, 0.6262, 0.1327]}, "method": {"name": "r²SCAN supercell at one k-point, searched from several starting structures in PBEsol, corrected for its size, and set against HSE06's band edges", "program": "VASP 6.6.1, with our DFT code for the band edges and the permittivity, and pydefect 0.10.1 for the correction"}, "notes": ["Aligned by the mean electrostatic potential, HSE06's valence-band top lies 0.35 eV below r²SCAN's, and its conduction-band bottom 0.12 eV below r²SCAN's, whose gap is 0.54 eV with the supercell's settings. Unless it is said below, a deep level stays put while those edges move, so its depth changes by that edge's shift."], "caution": "Some of these results are doubtful; see the notes after them.", "values": {"host_band_gap_eV": 0.77, "stable_charges": [1, 0, -1], "transition_levels": [{"charges": "+1/0", "above_valence_band_eV": 0.5, "below_conduction_band_eV": 0.27}, {"charges": "0/-1", "above_valence_band_eV": 0.55, "below_conduction_band_eV": 0.21}], "formation_energy_with_fermi_level_at_valence_band_top_eV": {"+2": 2.3, "+1": 2.09, "0": 2.59, "-1": 3.15}, "formation_energy_with_fermi_level_in_mid_gap_eV": 2.48, "growth_for_these_energies": {"favours_the_defect": "most", "chemical_potentials_from_elements_at_0_K_eV": {"P": -0.55}, "in_equilibrium_with": ["solid CoP from the Materials Project"]}, "opposite_growth": {"chemical_potentials_from_elements_at_0_K_eV": {"P": -0.49}, "in_equilibrium_with": ["solid CoP₃ from the Materials Project"], "adds_to_formation_energy_eV": 0.06}, "unpaired_electrons": {"+1": 0, "0": 1, "-1": null}, "capture_of_a_carrier": {"charge_before": 0, "captures": "hole", "zero_phonon_line_eV": 0.5, "relaxation_energy_eV": 0.06, "mean_phonon_energy_meV": null, "huang_rhys_factor": null, "classical_barrier_to_nonradiative_capture_eV": null, "emission_peak_if_radiative_eV": 0.44, "emission_width_at_300_K_eV": 0.13}}, "structure": {"cell": {"a": 5.519, "b": 5.523, "c": 5.586, "beta": 114.34}, "sites": [["Co", "4e", 0.2279, 0.0019, 0.2123], ["P", "4e", 0.1607, 0.1279, 0.8187], ["P", "4e", 0.3424, 0.6262, 0.1327]], "relaxed_in": "r²SCAN", "starting_structure": "a measured one from the Crystallography Open Database"}, "ground_state": {"method": "r²SCAN", "program": "our DFT code", "energy_above_hull_meV_per_atom": 0, "magnetic_order": "none"}, "notes_on_the_results": {"notes": ["Charges from +3 to −3 were calculated, in a supercell of 72 atoms whose images lie 10.2 Å apart. There, at one mean-value k-point, away from Γ, VASP relaxed 24 defect structures with PBEsol, and then, with r²SCAN, the best at each charge that the defect held. A relaxation stops, often at its first step in the second functional, once it is predicted to gain under 4 meV more in the first or 8 meV in the second, and that gain is counted. One that runs out of steps may have up to 50 meV left. The size correction (after Kumagai and Oba) uses a static permittivity of 27 to 34 by axis. Of two sites it is on the one that is lowest at a charge of +1, by 0.09 eV in PBEsol. Its other charges were started only there, and on another site its levels may differ.", "At a charge of −1 the electron has a wide orbital made of the band's own states, so that electron's energy is counted from the conduction-band bottom, and moves with it from r²SCAN to HSE06.", "At a charge of +1, its nearest P (at first 2.22 Å away) moves about 0.25 Å outwards, and its 3 nearest Co (at first 2.27 Å away) move about 0.05 Å outwards. At a charge of 0, with one unpaired electron and 64% of the atoms' spin on two Co, its nearest P (at first 2.22 Å away) moves about 0.2 Å outwards, and its 3 nearest Co (at first 2.27 Å away) move about 0.05 Å outwards. At a charge of −1, with two unpaired electrons and 56% of the atoms' spin on two Co, its nearest P (at first 2.22 Å away) moves about 0.1 Å inwards, and its 3 nearest Co (at first 2.27 Å away) move about 0.05 Å outwards.", "At a charge of 0 the defect can capture a hole from the valence-band top, which frees 0.50 eV. The atoms then move, by 0.6 amu^½ Å in mass-weighted distance, and give 0.06 eV to phonons, so the emission peaks at 0.44 eV. Of that relaxation, 0.02 eV is the correction for the cell's size, mostly for the ions' polarisation beyond it. The motion and its forces are only those within the cell. They relax too little within the cell for the phonons' energy to be told from noise, but by a classical estimate the band is 0.13 eV wide at half its height at 300 K. As it came, that energy is 40 meV, for a Huang–Rhys factor of 1.5, which is only for information. The two states' parabolas cross 0.79 eV up, which is the classical barrier to capture without light. Any error in HSE06's gap passes into these energies. With so little relaxation the barrier can't be told from noise either. In our tests in GaN, this method's emission peaks were 0.15 to 0.9 eV too low.", "The spin isn't settled, since with no unpaired electrons the charge of −1 lies only about 0.06 eV higher than with two. This method has missed carriers that trap themselves on low-spin Co in its oxides, so it may miss one on Co here, and a level near a band edge may in truth be deeper.", "These further numbers aren't settled. A state at a charge of −2 isn't counted, since a carrier is too loosely held for this method to be trusted on its energy. If it is counted, then by r²SCAN's own states, at +2, +1, 0, −1, −2 and −3, (−1/−2) lies 0.02 eV below the conduction-band bottom. A carrier in a wide orbital is counted from its band edge there, and moves with it from r²SCAN to HSE06. The energy of so spread an electron depends on the cell. At its one k-point, the perfect crystal's lowest empty level lies 0.03 eV above the conduction-band bottom.", "With the Fermi level at the valence-band top, the formation energy is 4.97 eV at a charge of −3. By these runs that charge is never stable, and in a larger cell the defect may not keep it.", "At a charge of +2, where it isn't stable, the last carriers may be the band's own, which only so small a cell holds near the defect. The charge 0 is stable by only 0.03 eV, which is within this method's error, so it may not be stable at all. Each charge's spin was chosen at a k-point that splits degenerate levels, and in PBEsol unless another came close there, so a higher one may be the true one. HSE06 may make the gap of a non-magnetic compound of Co far too wide, as it does pyrite's by over 1 eV, so levels may lie nearer one edge or both than is given. The edges' error also passes into the formation energies of charged states, and of those with a shallow or localised carrier.", "The remaining notes are on the crystal's structure and ground state.", "Learned potentials relaxed some other structures of this formula and put them higher, and DFT didn't calculate them, so one may still be lower.", "At its size, the gap in r²SCAN is typically 20 to 40% too narrow, by our tests, and can be under half the real one."], "on_the_method": {"known_error": "This sort of defect wasn't checked systematically, but donors' levels deeper than 0.1 eV were 0.4 eV from measured ones on average, and anion vacancies' 0.6 eV; formation energies were 0.5 eV off for Schottky and Frenkel pairs, nearly all in halides, and a like calculation of neutral oxygen vacancies was 0.8 eV off."}}, "run_times": {"this_property": ["Our DFT code, r²SCAN single point (12 atoms, 60 k-points): 7 s on 4 vCPUs (AMD EPYC).", "Our DFT code, HSE06 single point with band energies (12 atoms, 90 k-points, bands at 9 k-points): 2.9 min on 16 vCPUs (AMD EPYC).", "Our DFT code, r²SCAN single point with band energies (12 atoms, 144 k-points, bands at 4 k-points): 14 s on 4 vCPUs (AMD EPYC).", "Our DFT code, r²SCAN DFPT Γ-point phonons, permittivity and Born charges with their ground state (12 atoms, 252 k-points, further k-points of its own for the field's response): 74 s on 16 vCPUs (AMD EPYC).", "pydefect, finite-size charge corrections, 28 runs: 2 to 3 s each on 4 vCPUs (AMD EPYC), summing to 72 s.", "Its runs, timed or not, include those on the perfect crystal, and any on an element, but not those behind its hull of competing phases."]}}